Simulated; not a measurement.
{"formula": "BaCaGa3", "space_group": "Cmcm", "property": "Bader charges", "method": {"name": "r²SCAN, with Bader's analysis of the density", "program": "our DFT code", "known_error": "In our tests on over 100 crystals, our DFT code's and VASP's mean charges of an element differed by 0.01 e in the median, and by about 0.3 e at most, in perchlorates, where our DFT code's match a calculation with all the electrons."}, "notes": ["Sites are numbered by element in the order of the structure's list, and are given only where an element's atoms differ by 0.05 e or more.", "A Bader charge is not an oxidation state: in a salt it's usually smaller, and in an alloy it also counts how the atoms share the space.", "Our own script averages the atoms' charges, and gives any maximum of the density on a bond between two like atoms of a non-metal or metalloid to those atoms.", "Electrons between the atoms, as in an electride, count as an atom's unless the density has a maximum there."], "values": {"mean_charges_e": {"Ba": 1.21, "Ca": 1.37, "Ga": -0.86}, "charges_of_unlike_sites_e": {"Ga1": -0.75, "Ga2": -0.6, "Ga3": -1.23}, "mean_basin_volumes_Å3": {"Ba": 28.5, "Ca": 17.5, "Ga": 31.5}}, "structure": {"cell": {"a": 4.901, "b": 26.339, "c": 4.353}, "sites": [["Ba", "4c", 0, 0.0741, 0.25], ["Ca", "4c", 0, 0.7947, 0.25], ["Ga", "4c", 0, 0.3763, 0.25], ["Ga", "4c", 0, 0.4761, 0.25], ["Ga", "4c", 0, 0.6735, 0.25]], "relaxed_in": "r²SCAN", "starting_structure": "a calculated one from the Alexandria database"}, "ground_state": {"method": "r²SCAN", "program": "our DFT code", "energy_above_hull_meV_per_atom": 34, "magnetic_order": "none"}, "run_times": {"this_property": ["Our DFT code, r²SCAN single point with Bader charges (10 atoms, 320 k-points): 39 s on 4 vCPUs (AMD EPYC)."]}}